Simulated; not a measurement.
{"formula": "KCd4As3", "space_group": "R-3m", "property": "Seebeck coefficient against doping and temperature", "of": {"carriers": "holes"}, "method": {"name": "Boltzmann equation at a constant relaxation time, on r²SCAN's bands with spin–orbit coupling and without rVV10", "program": "The DFT code and BoltzTraP2 26.3.1", "known_error": "In our tests on six undoped semimetals at 300 K, it had the wrong sign in four, and missed the measured coefficients by 9 to 177 μV/K. In later tests with the DFT code on ScAs and WSi₂, whose bands overlap by over 1 eV, it had the right signs, and missed their small coefficients by up to 7 μV/K. In our tests on 18 doped crystals with gaps under 1 eV in r²SCAN, it missed 76 measured coefficients by 24 μV/K in the median, and nine in ten by under 100. Our checks add no k-points between the lines that a note describes, so a value can occasionally be off by several times what they show, above all where many bands cross near an edge, as in a supercell."}, "notes": ["The undoped values hang on the gap, and the coefficient above all on the assumption that electrons and holes have the same relaxation time.", "Each mass is that of one parabolic band with as many holes and the same conductivity or Seebeck coefficient. Those are of the holes alone, and count the undoped crystal's own among them.", "While one sign of carrier conducts, the coefficient depends on how the relaxation time changes with energy, and not on its length. The second set of values has scattering in proportion to the density of states, which in doped crystals missed measurements by more, nearly always falling short, and sometimes had the wrong sign.", "Doping only moves the Fermi level in the static crystal's bands, which is crude at 10²¹ per cm³. Phonon drag and polarons are left out, and whether the crystal can be so doped or so heated isn't calculated."], "caution": "Some of these results are doubtful; see the notes after them.", "structure": {"cell": {"a": 4.474, "c": 35.752}, "sites": [["K", "3a", 0, 0, 0], ["Cd", "6c", 0, 0, 0.1987], ["Cd", "6c", 0, 0, 0.4107], ["As", "3b", 0, 0, 0.5], ["As", "6c", 0, 0, 0.2728]], "relaxed_in": "r²SCAN+rVV10", "starting_structure": "a measured one from the Crystallography Open Database"}, "values": {"net_doping_per_cm3": [1e+18, 1e+19, 1e+20, 1e+21], "seebeck_coefficient_microvolt_per_K": {"300 K": [-91, 49, 90, 30], "600 K": [-82, -54, 124, 64], "900 K": [-71, -59, 84, 95]}, "seebeck_coefficient_with_scattering_by_density_of_states_microvolt_per_K": {"300 K": [-155, -119, 39, -1], "600 K": [-141, -149, -66, 10], "900 K": [-118, -125, -137, 14]}, "seebeck_coefficient_by_axis_microvolt_per_K": {"a": {"300 K": [-105, 34, 91, 29], "600 K": [-90, -65, 122, 62], "900 K": [-77, -66, 77, 93]}, "c": {"300 K": [194, 191, 79, 36], "600 K": [193, 200, 138, 83], "900 K": [174, 187, 183, 117]}}, "conductivity_over_relaxation_time_1e18_per_ohm_m_s": {"300 K": [1.1, 1.0, 4.4, 32], "600 K": [3.6, 3.2, 4.6, 31], "900 K": [6.2, 5.9, 5.8, 30]}, "conductivity_over_relaxation_time_by_axis_1e18_per_ohm_m_s": {"a": {"300 K": [1.6, 1.4, 5.9, 45], "600 K": [5.2, 4.6, 6.2, 43], "900 K": [9.1, 8.6, 8.1, 41]}, "c": {"300 K": [0.15, 0.28, 1.6, 6.3], "600 K": [0.3, 0.38, 1.3, 6.8], "900 K": [0.46, 0.51, 1.2, 7.3]}}, "undoped_seebeck_coefficient_microvolt_per_K": {"300 K": -104, "600 K": -84, "900 K": -72}, "undoped_seebeck_coefficient_with_scattering_by_density_of_states_microvolt_per_K": {"300 K": -156, "600 K": -139, "900 K": -117}, "undoped_seebeck_coefficient_by_axis_microvolt_per_K": {"a": {"300 K": -116, "600 K": -92, "900 K": -78}, "c": {"300 K": 188, "600 K": 191, "900 K": 172}}, "undoped_conductivity_over_relaxation_time_1e18_per_ohm_m_s": {"300 K": 1.2, "600 K": 3.6, "900 K": 6.3}, "undoped_conductivity_over_relaxation_time_by_axis_1e18_per_ohm_m_s": {"a": {"300 K": 1.7, "600 K": 5.3, "900 K": 9.2}, "c": {"300 K": 0.14, "600 K": 0.29, "900 K": 0.45}}, "undoped_carriers_of_each_sign_per_cm3": {"300 K": 4.2e+18, "600 K": 1.4e+19, "900 K": 2.8e+19}, "fermi_level_below_the_valence_band_top_eV": {"300 K": [-0.02, 0.01, 0.1, 0.37], "600 K": [-0.05, -0.03, 0.07, 0.36], "900 K": [-0.09, -0.07, 0.04, 0.34]}, "conductivity_mass_in_electron_masses": {"300 K": [0.45, 0.48, 0.64, 0.88], "600 K": [0.61, 0.62, 0.68, 0.9], "900 K": [0.7, 0.71, 0.74, 0.94]}, "seebeck_mass_in_electron_masses": {"300 K": [0.63, 0.64, 0.7, 0.99], "600 K": [0.73, 0.73, 0.79, 1.1], "900 K": [0.84, 0.84, 0.88, 1.1]}, "highest_power_factor_over_relaxation_time_1e10_W_per_m_K2_s": {"300 K": 4.0, "600 K": 13, "900 K": 27}, "doping_at_that_power_factor_per_cm3": {"300 K": 4e+20, "600 K": 5e+20, "900 K": 1e+21}, "seebeck_coefficient_at_that_power_factor_microvolt_per_K": {"300 K": 54, "600 K": 90, "900 K": 95}, "with_a_coefficient_of_at_least_100_microvolt_per_K": {"highest_power_factor_over_relaxation_time_1e10_W_per_m_K2_s": {"300 K": 3.6, "600 K": 13, "900 K": 27}, "doping_at_that_power_factor_per_cm3": {"300 K": 8e+19, "600 K": 4e+20, "900 K": 9e+20}, "seebeck_coefficient_at_that_power_factor_microvolt_per_K": {"300 K": 100, "600 K": 101, "900 K": 101}}, "gap_of_these_bands_eV": 0.01}, "ground_state": {"method": "r²SCAN+rVV10", "program": "dft", "energy_above_hull_meV_per_atom": 0, "magnetic_order": "none"}, "notes_on_the_results": {"notes": ["The undoped crystal's own electrons and holes change the coefficient by 10 μV/K or more up to 10¹⁹ per cm³ at 300 K, up to 10²⁰ at 600 K and up to 10²⁰ at 900 K, and the second set's often at heavier doping and lower temperature too. Those values, of which some even have their sign reversed, hang on the gap, and on giving electrons and holes the same relaxation time. r²SCAN usually makes a gap too narrow.", "The bands have a gap of 0.01 eV, against a gap or overlap of under 0.05 eV without spin–orbit coupling. A narrow gap or an overlap can change much with the method, and these results with it.", "Within 0.3 eV of their top, the valence bands have maxima at a point near k = (0, 0, 0.72) (2 valleys), at a point near k = (0, 0, 0.31) (2 valleys, 0.15 eV lower), at the zone-boundary point k = (0, 0, 1.5) (one valley, 0.19 eV lower) and at a point near k = (0, 0, 1.12) (2 valleys, 0.24 eV lower). Here k is in the reciprocal axes of the conventional cell. Valleys with a barrier of under 15 meV between them count as one. Where two bands cross, the interpolation can make the crossing look like a valley.", "The sums count the calculated bands' states within 1.2 eV of the band edges, with BoltzTraP2's limit on the Fermi function's argument (fd._FD_XMAX) set to 60. For the second set, our script finds the mean squared velocity at each energy in bins of 0.005 meV, on up to eight randomly shifted k-meshes.", "BoltzTraP2 interpolated the bands from 445 k-points that symmetry leaves distinct, and misses further points near the edges by about 1 meV. The crystal's lattice planes lie up to 11.9 Å apart, so each k-point near a band edge was put on a line of 16 across the zone, at right angles to those planes. As a check, the sums were repeated with lines of half as many, and with a Fourier series that is smoother from one line to the next, and on a coarser mesh of the interpolated bands, each time with other random shifts. That changes the given tables of Seebeck coefficients and conductivities by 2% or less, with a coefficient's size taken as at least 86 μV/K and at most 500.", "If the real crystal has a gap, even HSE06 may leave it too narrow or closed, since the structure was relaxed without one, which can move the bonds that set it.", "The values without an axis are for grains of all orientations side by side. It can conduct under 5% as well along c as it does at best, so the coefficient there is of little use, and a few carriers of the other sign can set it.", "The highest power factor is sought among the dopings of 10¹⁷ to 10²¹ per cm³ that give the coefficient the carriers' own sign, and leave the Fermi level within 0.5 eV of the gap. At 900 K it is still rising at one of those limits. At 300, 600 and 900 K its coefficient is under 100 μV/K in size, so the carriers' own conduction of heat would leave a poor thermoelectric.", "The remaining notes are on the crystal's structure and ground state.", "Learned potentials relaxed some other structures of this formula and put them higher, and DFT didn't calculate them, so one may still be lower.", "The ground state's bands, in r²SCAN+rVV10, touch or overlap only slightly, and that functional can close a real gap."]}, "run_times": {"this_property": ["r²SCAN single point, 2 runs (8 atoms): 6 s (50 k-points) and 15 s (578 k-points) on 4 vCPUs (AMD EPYC).", "r²SCAN single point with band energies, 2 runs (8 atoms, 338 k-points): 11 s (bands at 126 k-points) and 21 s (bands at 507 k-points) on 16 vCPUs (AMD EPYC).", "r²SCAN single point with band energies, 2 runs (8 atoms, 338 k-points): 14 s (bands at 9 k-points) and 15 s (bands at 13 k-points) on 4 vCPUs (AMD EPYC).", "r²SCAN+SOC single point with band energies, 4 runs (8 atoms, 338 k-points): from 15 s (bands at 31 k-points) to 25 s (bands at 32 k-points) on 16 vCPUs, summing to 80 s.", "r²SCAN+SOC single point with band energies, 2 runs (8 atoms, 338 k-points): 1.8 min (bands at 152 k-points) and 3.7 min (bands at 153 k-points) on 4 vCPUs (Intel Xeon).", "BoltzTraP2, band interpolation and Boltzmann transport, 4 runs (8 atoms, 10 bands): from 20 s to 38 s (both of those: 445 irreducible k-points) on 4 vCPUs (AMD EPYC), summing to 1.9 min.", "BoltzTraP2, band interpolation and search for valleys (8 atoms, 10 bands, 146 irreducible k-points): 13 s on 4 vCPUs (AMD EPYC).", "Together these used 63 vCPU-minutes."]}}